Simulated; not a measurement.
{"series": "Permittivity and gap: rutile TiO₂ with 2 M for Ti and 1 O vacancy in 12 formula units, in the lowest arrangement found, stress-free", "what_changes": "M", "about": "These values are gathered from the members' own records, and the series may have further members that aren't given here. A pair of members is compared in the methods that have both. The methods disagree on it if two put it in opposite orders, each by more than any stated margin, and it's otherwise too close to tell if one is within that margin. Signs are counted likewise. A percentage is null where the mean size is within the margin. Agreement between methods doesn't show that they're right.", "quantities": [{"quantity": "1000 over the mean static permittivity"}, {"quantity": "the permittivity between fields of ±1 MV/cm along the most polarisable axis", "methods_and_checks": ["DFT in VASP at 0 K, in small ordered cells, from structures that the learned potential PET-MAD proposed. Each functional has its own relaxations. Of the checks against measurements that bear on such cells, r²SCAN+rVV10 passed none and missed 1, as the members' records say. A doped cell is one arrangement in one shape of cell, either of which can decide the sign of a change."], "agreement": {"margin": 6.7, "all methods": {"on_each_pair's_order": {"agree": 43, "disagree": 12, "too_close_to_tell": 23}}, "LDA against r²SCAN+rVV10": {"on_each_pair's_order": {"agree": 45, "disagree": 8, "too_close_to_tell": 25}, "mean_difference": 17.0, "mean_absolute_difference_as_percent_of_the_mean_size": 25.0}}}, {"quantity": "the gap, in eV", "methods_and_checks": ["DFT in VASP at 0 K, in small ordered cells, from structures that the learned potential PET-MAD proposed. Each functional has its own relaxations, but for the hybrids and any G₀W₀, which are on the r²SCAN+rVV10 structures. Of the checks against measurements that bear on such cells, HSE06 passed 1 and missed none, as the members' records say. A doped cell is one arrangement in one shape of cell, either of which can decide the sign of a change."], "agreement": {"margin": 0.02, "all methods": {"on_each_pair's_order": {"agree": 55, "disagree": 16, "too_close_to_tell": 7}}, "LDA against r²SCAN+rVV10": {"on_each_pair's_order": {"agree": 70, "disagree": 0, "too_close_to_tell": 8}, "mean_difference": -0.413, "mean_absolute_difference_as_percent_of_the_mean_size": 16.9}, "HSE06 against r²SCAN+rVV10": {"on_each_pair's_order": {"agree": 61, "disagree": 7, "too_close_to_tell": 10}, "mean_difference": 1.2, "mean_absolute_difference_as_percent_of_the_mean_size": 49.2}, "dielectric-dependent hybrid against r²SCAN+rVV10": {"on_each_pair's_order": {"agree": 62, "disagree": 9, "too_close_to_tell": 7}, "mean_difference": 1.09, "mean_absolute_difference_as_percent_of_the_mean_size": 44.4}}}]}